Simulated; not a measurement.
{"formula": "TiPN3", "space_group": "Amm2", "property": "effective masses", "method": {"name": "r²SCAN without spin–orbit coupling or phonons, as the bare bands' conductivity masses, averaged over each edge's carriers at 300 K", "program": "The DFT code and BoltzTraP2 26.3.1"}, "notes": ["A carrier's mass is the harmonic mean over directions.", "The distance to the next band is the least at one k-point, among the states within 0.1 eV of the edge."], "caution": "Some of these results are doubtful; see the notes after them.", "values": {"electron_mass_mₑ": 0.92, "electron_masses_by_direction_mₑ": {"along b": 0.56, "along a": 0.7, "along c": 17}, "electron_density_of_states_mass_mₑ": 1.9, "effective_density_of_conduction_states_at_300_K_per_cm3": 6.5e+19, "conduction_bottom_at": "Γ", "distance_to_the_next_conduction_band_eV": 1.72, "hole_mass_mₑ": 1.1, "hole_masses_by_direction_mₑ": {"along c": 0.77, "along b": 0.84, "along a": 8.4}, "hole_density_of_states_mass_mₑ": 3.2, "effective_density_of_valence_states_at_300_K_per_cm3": 1.4e+20, "valence_top_at": "Γ", "distance_to_the_next_valence_band_eV": 1.01}, "structure": {"cell": {"a": 2.825, "b": 5.312, "c": 8.491}, "sites": [["Ti", "2a", 0, 0, 0], ["P", "2b", 0.5, 0, 0.3471], ["N", "2a", 0, 0, 0.2353], ["N", "4e", 0.5, 0.2452, 0.9485]], "relaxed_in": "r²SCAN", "starting_structure": "a calculated one from the Alexandria database"}, "ground_state": {"method": "r²SCAN", "program": "dft", "energy_above_hull_meV_per_atom": 124, "magnetic_order": "none"}, "notes_on_the_results": {"notes": ["The gap of these bands, 0.89 eV, is well under HSE06's with spin–orbit coupling, 1.73, so their edges may be other states than the real ones, or have other shapes.", "The remaining notes are on the crystal's structure and ground state.", "The crystal lies 124 meV per atom above another structure of this formula, one from our own calculations in space group C2/c.", "At its size, the gap in r²SCAN is typically 20 to 40% too narrow, by our tests, and can be under half the real one."], "on_the_method": {"known_error": "These bands' gap is far from HSE06's, which our tests don't cover, and a light band's mass can then be off by a factor of two or more."}}, "run_times": {"this_property": ["r²SCAN single point with band energies, 5 runs (5 atoms, 324 k-points): from 10 s (bands at 139 k-points) to 13 s (bands at 282 k-points) on 4 vCPUs (AMD EPYC), summing to 56 s.", "BoltzTraP2, band interpolation and Boltzmann transport (5 atoms, 2 bands, 633 irreducible k-points): 7 s on 4 vCPUs (AMD EPYC).", "Together these used 4.2 vCPU-minutes."]}}